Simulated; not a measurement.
{"formula": "PrB6", "space_group": "Pm-3m", "property": "relaxed structure and ground state", "method": {"name": "PBEsol", "program": "VASP 6.6.1", "in_general": "The crystal is relaxed with density functional theory in VASP, a plane-wave PAW code, using PBEsol, a GGA functional, with spin. DFT starts from a learned potential's guess (PET-MAD or PET-OMat) where that lies near the starting structure, and from the starting structure too where the guess goes far. A few collinear magnetic orders are tried wherever a moment survives, and the relaxation keeps the starting symmetry unless such an order lowers it. All this is at 0 K, for perfectly ordered crystals, without zero-point energy, spin–orbit coupling, a Hubbard U or long-range dispersion forces. VASP gives the energies, forces and stresses, and our own optimiser moves the atoms and the cell, with the stress corrected for the finite cutoff.", "caveats": ["Holding 4f in the core can leave false steps in formation energy against La and Lu, which keep it in the valence. We haven't measured them in PBEsol. A frozen 4f shell overstates the lanthanides' contraction. In our r²SCAN tests against measured cells, insulators' volumes were typically 2% too large with Pr or Nd and 1 to 2% too small with Dy to Tm, against 0.5% too large with Y, La or Lu.", "Our PAW files hold the 4f electrons of Pr in the core, as those of a trivalent ion, so its 4f moments and levels are left out unless a method treats that shell by name."]}, "notes": ["Pr is calculated as trivalent, with its 4f electrons held in the core, so their moment and levels are left out.", "Holding 4f in the core can leave false steps in formation energy against La and Lu, which keep it in the valence. We haven't measured them in PBEsol. A frozen 4f shell overstates the lanthanides' contraction. In our r²SCAN tests against measured cells, insulators' volumes were typically 2% too large with Pr or Nd and 1 to 2% too small with Dy to Tm, against 0.5% too large with Y, La or Lu."], "structure": {"cell": {"a": 4.12}, "sites": [["Pr", "1a", 0, 0, 0], ["B", "6f", 0.1997, 0.5, 0.5]], "relaxed_in": "PBEsol", "starting_structure": "a measured one from the Crystallography Open Database", "before_relaxation": {"space_group": "Pm-3m", "cell": {"a": 4.121}, "sites": [["Pr", "1a", 0, 0, 0], ["B", "6f", 0.207, 0.5, 0.5]]}}, "values": {"volume_Å3_per_atom": 9.99, "density_g_per_cm3": 4.89, "formation_energy_eV_per_atom": -0.485, "band_gap_eV": 0.0, "magnetic_order_without_4f_moments": "none"}, "measured": ["Measured at an unlisted temperature: a = 4.121 Å (Wyckoff, The Structure of Crystals, supplement to the second edition, 1935; COD 5910067). Cells that old were often given in kX units, and so may be 0.2% too short. The relaxed volume is 0.1% smaller. In the measured cell, the relaxed fractional coordinates put every atom within 0.03 Å of its measured place."], "notes_on_the_results": {"notes": ["Relaxed PrB₆: space group Pm-3m, 7 atoms in the primitive cell, 9.99 Å³ per atom, 4.89 g/cm³", "Neighbours: Pr has 24 B at 3.03 Å. B has 5 B (1 at 1.65 and 4 at 1.75 Å) and 4 Pr at 3.03 Å.", "Formation energy: −0.485 eV per atom, from double hcp Pr (space group P6_3/mmc) and α-rhombohedral B (space group R-3m).", "Magnetism: no moments survive from a start with parallel spins. Pr's 4f moment is left out, since its 4f electrons are held in the core.", "Band gap (PBEsol): none, so it is a metal. The density of states at the Fermi level, averaged over about 0.1 eV, is 0.11 per eV per atom."]}, "run_times": {"this_calculation": ["VASP, PBEsol single point, 2 runs (7 atoms): 8 s (5×5×5 k-mesh, spin-polarised, light settings) and 10 s (686 k-points) on 16 vCPUs.", "The learned potential PET-OMat, finite-difference Hessian to precondition DFT's relaxation (7 atoms): 9 s on 4 vCPUs (AMD EPYC).", "VASP, PBEsol relaxation (7 atoms, 7×7×7 k-mesh, 3 steps): 17 s on 16 vCPUs (AMD EPYC).", "VASP, PBEsol single point with band energies (7 atoms, 686 k-points, bands at 78 k-points): 14 s on 16 vCPUs (Intel Xeon).", "Together these used 14 vCPU-minutes."]}}